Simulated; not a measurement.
{"material": "amorphous SiO₂/largely crystalline HfO₂ with an oxide layer of 50% Be and 50% Tm", "family": "dipole layers between amorphous silica and largely crystalline hafnia", "design": {"dopant": "Be", "codopant": "Tm", "share": 50}, "added_cations_1e14_per_cm2": {"Be": 3.63, "Tm": 3.63}, "method": "Learned potentials made this structure. NEP89 quenched the two films, and PET-MAD relaxed them, and then, with every mass set to 25 u, melted the middle of the stack at 5000 K, held it at 3200 K for 4.5 ps, cooled it to 1400 K in 9 ps and then to 100 K, and relaxed it. r²SCAN in our DFT code at 500 eV (PAW, Γ point, dipole correction) then relaxed it for up to 12 steps, towards 0.12 eV/Å. Atoms tagged 0 stayed where the potentials put them, and those tagged 2 moved as one body. The undoped stacks' and crystalline oxides' values were calculated beforehand in our DFT code, with the same PAW files. A threshold shift is the vacuum step of a blank, which is the same stack with a layer of HfO₂, less this stack's. The learned potential is poor for open 4f shells, so it melted Lu in place of Tm, and only the DFT relaxation tells the two apart. There Tm is trivalent, with its 4f electrons held in the core, so their levels are left out of the gap.", "check_against_measurements": "This method missed its check: for six elements, differences between mean shifts were 0.32 V off, where 0.25 was allowed and predicting no change gives 0.44. That supports a large change's direction, and not its size. The other quantities are unchecked. No measured shift was compared for Be. No measured shift was compared for Tm.", "limits": "There is no silicon channel, gate metal or fixed charge, and the layer was put at the interface by hand. The potentials have no explicit long-range electrostatics. PET-MAD's energies favour large dipoles more than r²SCAN's do, so it probably exaggerates differences between layers. The slab's free faces can set its gap. The melt's height is fixed by an assumed volume for each oxide, which the added thickness mostly repeats.", "note": "This is one small glass. Its step scatters from glass to glass by 0.6 to 1.2 V, depending on the layer, so only the mean of many is a prediction. A state's shares are as our DFT code divides it among the atoms, and another division would give other shares.", "caution": "Some of these results are doubtful; see the notes after them.", "zero_of_the_shifts": "The blank only adds HfO₂ to HfO₂, which should shift nothing, yet its vacuum step lies 0.26 ± 0.05 V from that of the stack with no layer, for an unknown cause. So the zero of these shifts is unsure by about that much, and those from the blank were mostly more negative than the measured ones. This layer's mean shift is negative from the blank and positive from the stack with no layer, so the calculation doesn't show which way it moves a threshold.", "threshold_shift_of_all_cells_V": {"mean": -0.06, "standard_error": 0.083, "cells": 127, "mean_from_the_stack_with_no_layer": 0.203}, "r2SCAN": {"vacuum_step_hafnia_less_silica_eV": -1.029, "slab_gap_eV": 4.054, "highest_filled_state_shares": {"Si": 0.0, "O": 0.94, "Hf": 0.05, "Be": 0.0, "Tm": 0.0}, "lowest_empty_state_shares": {"Si": 0.0, "O": 0.38, "Hf": 0.62, "Be": 0.0, "Tm": 0.0}, "threshold_shift_V": -0.946, "largest_force_left_eV_per_angstrom": 0.047, "dopants": {"Be": {"effective_coordination_number": 3.23, "oxygen_bond_angstrom": 1.604, "share_of_its_oxygens_on_Si": 0.33, "share_of_its_oxygens_on_Hf": 0.67}, "Tm": {"effective_coordination_number": 5.01, "oxygen_bond_angstrom": 2.194, "share_of_its_oxygens_on_Si": 0.37, "share_of_its_oxygens_on_Hf": 0.68}}, "Si_O_Si_bridges": 43, "oxygens_on_one_Si": 10, "O_O_bonds": 0}, "structure_from_the_learned_potentials": {"cell_angstrom": [10.5, 10.5, 29.0], "elements": "Si Si O O O Si O Si Si O O Si O O Si O O O O O O Si O O Si Si Si Si O O O Si O O O O Si O Si O O O O O Si O O O Si O O Si O Si O O Si O O O Si O Si O O O O O Si O Si O O O O Hf O Hf O Hf O O Hf O Hf Hf O O Hf O O O Hf O Hf O Hf O O O Hf O Hf O Hf Hf O Hf O O O O O O O O O O O O Hf O O O O Hf Hf O O Hf O O O Hf Hf Hf O Hf O O Hf O O O Be O Be O O Tm O Be O O Tm O O Tm Tm O Be O", "tags": "011011000100011110110110101111011001110111111100100100111010000011000100212111112222122221121212211111221112212111212121221212121222212221112211111111111111111111", "positions_angstrom": [[5.265, 9.789, 6.527], [7.603, 5.726, 9.603], [6.43, 1.852, 15.413], [4.364, 3.748, 6.932], [8.699, 5.228, 10.705], [2.596, 3.031, 16.583], [2.082, 4.79, 7.582], [4.171, 7.804, 8.54], [0.012, 1.104, 7.254], [3.926, 9.76, 12.132], [4.382, 6.175, 8.26], [0.307, 8.926, 6.262], [2.952, 1.602, 7.737], [0.762, 9.527, 14.536], [8.564, 9.316, 11.331], [8.991, 2.363, 15.76], [7.197, 6.305, 13.249], [5.263, 8.869, 7.904], [10.145, 3.089, 11.445], [9.711, 9.425, 12.459], [6.665, 4.502, 9.052], [3.863, 8.198, 11.666], [1.792, 2.93, 9.488], [0.81, 10.486, 6.365], [0.4, 10.228, 13.137], [8.231, 9.89, 6.499], [1.858, 6.01, 12.49], [6.59, 7.156, 12.064], [4.804, 3.339, 13.654], [1.513, 10.446, 12.031], [0.596, 0.721, 8.752], [7.33, 1.511, 11.928], [0.135, 1.315, 13.617], [3.448, 6.298, 5.891], [4.139, 8.991, 5.601], [7.305, 8.605, 12.009], [2.978, 0.485, 11.666], [7.08, 2.68, 10.848], [2.056, 1.378, 9.07], [2.983, 4.796, 12.686], [8.066, 0.342, 11.07], [0.402, 7.224, 16.214], [6.622, 6.63, 10.517], [6.048, 1.19, 12.813], [10.157, 4.546, 10.681], [3.18, 2.013, 12.183], [1.498, 8.148, 5.471], [10.365, 4.466, 9.058], [9.886, 2.686, 13.005], [6.758, 9.815, 5.84], [2.825, 8.132, 7.682], [5.938, 3.37, 9.959], [8.307, 6.558, 8.352], [2.994, 7.885, 6.074], [4.05, 8.133, 10.078], [2.98, 0.535, 10.057], [3.911, 3.47, 12.298], [8.932, 0.849, 6.891], [9.172, 8.449, 10.09], [9.318, 9.075, 5.573], [3.603, 5.219, 7.152], [0.397, 2.699, 7.143], [4.455, 2.186, 7.538], [5.073, 0.924, 6.701], [4.75, 3.865, 10.973], [0.757, 5.493, 11.423], [5.297, 2.321, 8.937], [10.45, 8.149, 7.68], [1.056, 3.74, 8.252], [5.02, 7.397, 12.424], [9.045, 8.014, 8.51], [8.076, 9.159, 7.932], [2.006, 5.639, 23.469], [8.038, 8.16, 16.89], [9.001, 5.639, 23.466], [7.087, 8.56, 18.925], [7.314, 2.998, 18.313], [4.419, 8.137, 16.761], [7.592, 5.478, 17.548], [7.399, 1.201, 19.362], [8.994, 2.829, 23.525], [2.0, 0.388, 23.475], [0.252, 1.68, 23.103], [0.256, 0.427, 21.52], [7.742, 3.736, 16.471], [9.008, 9.518, 22.006], [9.006, 0.39, 23.477], [0.251, 3.153, 21.717], [3.753, 6.928, 23.101], [5.675, 7.437, 18.193], [5.816, 9.511, 16.028], [5.503, 8.078, 23.528], [7.356, 5.038, 19.448], [5.499, 0.388, 23.462], [0.387, 5.153, 15.34], [7.261, 0.421, 21.519], [2.004, 4.266, 21.998], [0.473, 10.073, 17.537], [8.911, 5.44, 15.593], [1.915, 4.319, 19.827], [1.609, 8.332, 17.838], [5.706, 9.708, 19.923], [8.998, 4.264, 22.0], [7.239, 5.675, 21.519], [9.376, 6.679, 17.606], [3.503, 0.538, 19.458], [5.494, 4.518, 19.888], [5.496, 4.268, 22.002], [2.006, 2.831, 23.526], [8.177, 6.965, 19.383], [2.003, 8.081, 23.527], [3.133, 7.11, 18.166], [2.005, 9.528, 19.766], [3.567, 4.133, 17.337], [7.258, 8.399, 21.716], [9.152, 4.263, 19.885], [5.498, 5.636, 23.48], [8.786, 9.863, 19.816], [3.741, 0.419, 21.514], [3.779, 10.012, 17.72], [5.504, 9.51, 21.998], [5.496, 2.829, 23.526], [6.285, 4.554, 15.486], [3.754, 8.395, 21.709], [5.178, 1.52, 18.768], [3.748, 1.679, 23.095], [0.38, 3.424, 18.955], [3.75, 3.143, 21.701], [2.568, 8.385, 15.935], [7.252, 6.928, 23.103], [0.256, 8.399, 21.706], [0.258, 5.676, 21.514], [7.246, 3.149, 21.707], [0.186, 0.166, 19.428], [0.256, 6.932, 23.097], [2.005, 9.517, 22.0], [3.757, 5.672, 21.518], [5.219, 0.807, 16.846], [1.784, 1.595, 19.436], [1.304, 6.436, 13.981], [7.249, 1.682, 23.097], [9.008, 8.078, 23.529], [7.204, 0.048, 17.78], [2.161, 4.021, 15.327], [5.729, 2.117, 13.983], [8.337, 2.139, 13.107], [1.288, 8.066, 15.094], [4.887, 6.79, 15.391], [3.614, 1.84, 16.133], [7.056, 6.562, 15.279], [8.47, 10.444, 15.385], [7.542, 9.613, 16.317], [9.508, 1.763, 19.091], [2.484, 7.408, 11.978], [4.239, 4.833, 15.163], [1.17, 2.469, 17.123], [10.318, 3.937, 13.869], [3.652, 5.335, 19.181], [10.433, 0.762, 15.896], [0.02, 4.818, 17.487], [7.936, 1.351, 15.104], [0.17, 7.52, 18.81]]}, "structure_after_r2SCAN": {"cell_angstrom": [10.5, 10.5, 29.0], "elements": "Si Si O O O Si O Si Si O O Si O O Si O O O O O O Si O O Si Si Si Si O O O Si O O O O Si O Si O O O O O Si O O O Si O O Si O Si O O Si O O O Si O Si O O O O O Si O Si O O O O Hf O Hf O Hf O O Hf O Hf Hf O O Hf O O O Hf O Hf O Hf O O O Hf O Hf O Hf Hf O Hf O O O O O O O O O O O O Hf O O O O Hf Hf O O Hf O O O Hf Hf Hf O Hf O O Hf O O O Be O Be O O Tm O Be O O Tm O O Tm Tm O Be O", "tags": "011011000100011110110110101111011001110111111100100100111010000011000100212111112222122221121212211111221112212111212121221212121222212221112211111111111111111111", "positions_angstrom": [[5.265, 9.789, 6.527], [7.617, 5.713, 9.611], [6.417, 1.714, 15.394], [4.364, 3.748, 6.932], [8.705, 5.19, 10.711], [2.577, 2.904, 16.585], [2.082, 4.79, 7.582], [4.171, 7.804, 8.54], [0.012, 1.104, 7.254], [3.864, 9.701, 12.153], [4.382, 6.175, 8.26], [0.307, 8.926, 6.262], [2.952, 1.602, 7.737], [0.748, 9.401, 14.497], [8.548, 9.335, 11.281], [8.969, 2.219, 15.778], [7.303, 6.5, 13.274], [5.263, 8.869, 7.904], [10.178, 3.022, 11.402], [9.634, 9.326, 12.474], [6.665, 4.502, 9.052], [3.848, 8.14, 11.674], [1.804, 2.932, 9.483], [0.81, 10.486, 6.365], [0.36, 10.111, 13.109], [8.231, 9.89, 6.499], [1.854, 5.926, 12.512], [6.608, 7.224, 12.053], [4.794, 3.206, 13.629], [1.447, 10.344, 11.968], [0.596, 0.721, 8.752], [7.365, 1.508, 11.884], [0.098, 1.2, 13.581], [3.448, 6.298, 5.891], [4.139, 8.991, 5.601], [7.186, 8.718, 11.839], [2.916, 0.411, 11.654], [7.087, 2.684, 10.822], [2.056, 1.378, 9.07], [2.971, 4.701, 12.721], [8.176, 0.393, 11.015], [0.317, 7.084, 16.205], [6.645, 6.604, 10.54], [6.082, 1.12, 12.742], [10.158, 4.498, 10.682], [3.106, 1.942, 12.18], [1.498, 8.148, 5.471], [10.365, 4.466, 9.058], [9.903, 2.6, 12.96], [6.758, 9.815, 5.84], [2.825, 8.132, 7.682], [5.934, 3.37, 9.958], [8.307, 6.558, 8.352], [2.994, 7.885, 6.074], [4.029, 8.118, 10.08], [2.964, 0.507, 10.049], [3.887, 3.375, 12.294], [8.932, 0.849, 6.891], [9.194, 8.446, 10.078], [9.318, 9.075, 5.573], [3.603, 5.219, 7.152], [0.397, 2.699, 7.143], [4.455, 2.186, 7.538], [5.073, 0.924, 6.701], [4.722, 3.808, 10.976], [0.761, 5.433, 11.43], [5.297, 2.321, 8.937], [10.45, 8.149, 7.68], [1.056, 3.74, 8.252], [5.027, 7.362, 12.412], [9.045, 8.014, 8.51], [8.076, 9.159, 7.932], [1.936, 5.45, 23.457], [8.021, 8.021, 16.928], [8.932, 5.45, 23.454], [7.022, 8.392, 18.937], [7.267, 2.841, 18.289], [4.364, 8.001, 16.74], [7.558, 5.313, 17.526], [7.4, 1.07, 19.355], [8.925, 2.64, 23.513], [1.931, 0.199, 23.463], [0.183, 1.491, 23.091], [0.187, 0.238, 21.507], [7.681, 3.602, 16.42], [8.939, 9.328, 21.994], [8.937, 0.201, 23.465], [0.182, 2.964, 21.705], [3.684, 6.739, 23.089], [5.652, 7.26, 18.123], [5.806, 9.356, 16.035], [5.434, 7.889, 23.516], [7.293, 4.853, 19.423], [5.43, 0.199, 23.45], [0.336, 5.025, 15.342], [7.192, 0.232, 21.507], [1.935, 4.077, 21.986], [0.42, 9.904, 17.533], [8.857, 5.262, 15.547], [1.853, 4.156, 19.816], [1.539, 8.161, 17.812], [5.568, 9.47, 19.91], [8.93, 4.075, 21.987], [7.17, 5.486, 21.507], [9.34, 6.513, 17.637], [3.467, 0.347, 19.45], [5.432, 4.348, 19.879], [5.427, 4.079, 21.99], [1.936, 2.641, 23.514], [8.105, 6.793, 19.383], [1.934, 7.892, 23.515], [3.107, 7.007, 18.171], [1.953, 9.346, 19.74], [3.518, 4.016, 17.35], [7.189, 8.21, 21.704], [9.092, 4.084, 19.868], [5.429, 5.447, 23.468], [8.736, 9.693, 19.806], [3.672, 0.23, 21.502], [3.728, 9.894, 17.658], [5.435, 9.321, 21.986], [5.427, 2.64, 23.514], [6.245, 4.45, 15.429], [3.685, 8.206, 21.696], [5.137, 1.34, 18.777], [3.679, 1.49, 23.083], [0.33, 3.266, 18.944], [3.681, 2.954, 21.688], [2.503, 8.203, 15.919], [7.183, 6.739, 23.091], [0.187, 8.21, 21.694], [0.189, 5.487, 21.502], [7.177, 2.96, 21.695], [0.149, 0.001, 19.425], [0.187, 6.743, 23.085], [1.936, 9.327, 21.988], [3.688, 5.483, 21.505], [5.192, 0.656, 16.853], [1.738, 1.412, 19.448], [1.286, 6.34, 13.997], [7.18, 1.493, 23.085], [8.939, 7.889, 23.517], [7.152, -0.1, 17.801], [2.11, 3.899, 15.348], [5.75, 1.998, 13.946], [8.34, 2.158, 13.053], [1.229, 7.902, 15.066], [4.85, 6.67, 15.365], [3.628, 1.752, 16.11], [7.033, 6.496, 15.329], [8.46, 10.291, 15.446], [7.522, 9.463, 16.365], [9.466, 1.593, 19.062], [2.494, 7.315, 11.996], [4.193, 4.712, 15.131], [1.166, 2.3, 17.125], [10.369, 3.82, 13.841], [3.598, 5.211, 19.196], [10.441, 0.626, 15.888], [-0.032, 4.649, 17.467], [7.91, 1.184, 15.228], [0.154, 7.302, 18.83]]}, "notes_on_the_results": {"known_limit": "Where our DFT code holds a lanthanide's 4f shell in the core, it uses pslibrary's PAW files with an added f projector. That projector was set by agreement with VASP, so a repeat in VASP isn't wholly independent. "}, "run_times": ["melt and quench of 2 cells with the learned potential PET-MAD, 64 runs (162 atoms): 2,083 to 5,245 s each on 4 vCPUs (AMD EPYC, Intel Xeon).", "r²SCAN relaxation in our DFT code, 128 runs (162 atoms): 116 to 1,040 s each on 16 vCPUs (AMD EPYC, Intel Xeon).", "HSE06 single point in our DFT code, 4 runs (162 atoms): 441 to 1,067 s each on 16 vCPUs (AMD EPYC, Intel Xeon)."]}